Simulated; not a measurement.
{"material": "amorphous Al₀.₈Be₀.₂O₁.₄ on 4H-SiC", "family": "amorphous insulators on GaN and silicon carbide", "design": {"channel": "4H-SiC", "host": "Al", "guest": "Be", "share": 0.2, "nitrogen": 0}, "what": "one cell of amorphous Al₀.₈Be₀.₂O₁.₄", "formula": "Al44Be11O77", "method": "Quenched from the melt with the learned potential PET-MAD, which also gave the vibrations, and relaxed with its cell in r²SCAN (our DFT code). The gap with vibrations is from one snapshot, so its difference from the gap at rest is noisy. A gap is at Γ. It passes over one filled level for every 20 anions, and up to as many empty ones that are spread over fewer than ten atoms. Our DFT code is version 0.2.0, and VASP is version 6.6.1, in our patched build r10. PET-MAD gives forces in two ways, as the gradient of its energy and by a quicker direct prediction, which needn't agree with it. This cell was quenched with the gradient, and the glasses in the method's own check against measurements with the direct forces. The optical permittivity is from r²SCAN in VASP.", "check_against_measurements": {"summary": "Barriers for holes were compared with 18 photoemission values from three groups, mostly of simple oxides on GaN. A change of insulator within one group's values was 0.63 eV off, against 1.03 eV for predicting no change, but among the metal oxides alone it was hardly better than predicting no change. Barriers for electrons failed the same check (1.6 eV off, no better than no change), and oxynitrides, the interface's own dipole and the other properties are unchecked.", "properties": {"barrier for holes": {"bar": "missed, with an error in a change of 0.63 eV, where 0.5 was allowed and predicting no change gives 1.03", "least_change_taken_as_resolved": "0.65 eV"}}, "failed": {"barrier for electrons": "an error in a change of 1.63 eV, against a bar of 0.50 and 1.60 for predicting no change"}}, "known_limit": "Against 12 measured cases on GaN and SiC, ten of this method's conduction edges were within about 0.8 eV, as often high as low. MgO's was about 3 eV too low, and that of an oxide of Al and Ti 1.5 eV too high. So a change in the barrier for electrons between insulators was no better than predicting none.", "caveats": ["By our own rule, a cell is partly crystallised if its cations' strongest Bragg peak is over half a perfect crystal's. Glassy ones have 0.15 to 0.4 of it, and some lie between.", "The hybrid's gaps of these glasses can miss those of real films by about 2 eV either way. Silica's is 9.9 eV against a measured 8.9 (Afanas'ev and Stesmans, 2000), and MgO's barriers on GaN are 2.3 eV for holes and 0.1 for electrons, against a measured 1.2 and 2.8 (Supardan and colleagues, 2019)."], "quench_ps": 14.4, "partly_crystallised": false, "density_g_cm3": 2.877, "optical_permittivity_zz": 2.684, "gap_ev": {"r2scan": 4.327, "hse06": 5.401, "dielectric_dependent_pbe0": 7.376, "dielectric_dependent_pbe0_with_vibrations": 7.159}, "cations": {"Al": {"anions_around": 4.341, "median_bond_angstrom": 1.795}, "Be": {"anions_around": 3.364, "median_bond_angstrom": 1.58}}, "largest_force_left_ev_angstrom": 0.009, "structure_from_learned_potential": {"lattice_angstrom": [[11.354, 0.0, 0.0], [0.0, 11.354, 0.0], [0.0, 0.0, 11.354]], "sites_fractional": [["Be", 0.4342, 0.7506, 0.9278], ["O", 0.713, 0.1092, 0.5611], ["Al", 0.0394, 0.7502, 0.5355], ["Al", 0.6459, 0.1636, 0.924], ["O", 0.3187, 0.2818, 0.0469], ["O", 0.1335, 0.677, 0.769], ["Al", 0.0372, 0.3495, 0.4005], ["O", 0.8521, 0.9944, 0.9491], ["O", 0.1634, 0.9324, 0.7924], ["O", 0.054, 0.9413, 0.297], ["Al", 0.8546, 0.8422, 0.9618], ["Be", 0.804, 0.0636, 0.0723], ["Al", 0.3687, 0.2415, 0.8871], ["O", 0.2298, 0.031, 0.3898], ["O", 0.0997, 0.9465, 0.0328], ["O", 0.6986, 0.9737, 0.1097], ["Al", 0.1773, 0.9773, 0.6403], ["Al", 0.6175, 0.9114, 0.9883], ["O", 0.4856, 0.8394, 0.0192], ["O", 0.3189, 0.9622, 0.1593], ["Be", 0.1608, 0.4996, 0.3427], ["Al", 0.8813, 0.5184, 0.889], ["Al", 0.4869, 0.2907, 0.1142], ["O", 0.7985, 0.8838, 0.3092], ["Be", 0.2512, 0.4028, 0.5476], ["Al", 0.5073, 0.7882, 0.3938], ["Al", 0.2243, 0.786, 0.8385], ["O", 0.7676, 0.8842, 0.5517], ["O", 0.3735, 0.8124, 0.8173], ["O", 0.5255, 0.9232, 0.4654], ["Al", 0.7074, 0.2255, 0.665], ["Al", 0.4171, 0.8431, 0.1598], ["O", 0.3473, 0.1758, 0.7462], ["O", 0.5762, 0.5614, 0.2593], ["Al", 0.4478, 0.1521, 0.6358], ["O", 0.0304, 0.4723, 0.2952], ["O", 0.1837, 0.3983, 0.4316], ["O", 0.7683, 0.3573, 0.6302], ["O", 0.8823, 0.3614, 0.9154], ["Al", 0.912, 0.9398, 0.593], ["O", 0.2083, 0.4916, 0.0956], ["O", 0.9547, 0.4452, 0.4955], ["O", 0.3799, 0.6904, 0.1581], ["O", 0.5263, 0.0159, 0.6747], ["O", 0.6033, 0.2743, 0.215], ["Be", 0.6897, 0.6613, 0.9474], ["Al", 0.7878, 0.7852, 0.4309], ["Al", 0.6637, 0.9501, 0.2562], ["O", 0.1629, 0.125, 0.1698], ["O", 0.2154, 0.7387, 0.9844], ["Al", 0.8821, 0.0925, 0.8394], ["Al", 0.0745, 0.0544, 0.4341], ["Al", 0.6327, 0.9693, 0.5695], ["O", 0.4324, 0.6633, 0.4677], ["Al", 0.0142, 0.3008, 0.849], ["Al", 0.1922, 0.9871, 0.2435], ["Al", 0.2868, 0.697, 0.4158], ["O", 0.593, 0.0265, 0.8997], ["O", 0.7113, 0.7984, 0.9351], ["Be", 0.3171, 0.4133, 0.0712], ["O", 0.9776, 0.7743, 0.899], ["Be", 0.0157, 0.1536, 0.6551], ["O", 0.9332, 0.0479, 0.7017], ["O", 0.9943, 0.3069, 0.1092], ["O", 0.3475, 0.8347, 0.3628], ["Al", 0.4984, 0.5892, 0.1096], ["Al", 0.7867, 0.1272, 0.4217], ["O", 0.558, 0.2618, 0.6612], ["O", 0.4553, 0.6179, 0.9475], ["O", 0.4366, 0.1301, 0.472], ["Al", 0.0755, 0.7964, 0.0316], ["Al", 0.3679, 0.9818, 0.4505], ["O", 0.4426, 0.4436, 0.1095], ["Al", 0.4416, 0.8861, 0.6979], ["Al", 0.6193, 0.5642, 0.4079], ["O", 0.6496, 0.6234, 0.071], ["O", 0.8249, 0.2584, 0.355], ["O", 0.4203, 0.172, 0.2111], ["O", 0.1082, 0.4151, 0.8962], ["O", 0.3704, 0.3988, 0.8439], ["O", 0.1224, 0.1137, 0.5858], ["O", 0.6521, 0.7164, 0.4197], ["Be", 0.0074, 0.7428, 0.7728], ["O", 0.0859, 0.6996, 0.157], ["Al", 0.9234, 0.9223, 0.2187], ["O", 0.9589, 0.5549, 0.0272], ["Al", 0.5337, 0.3742, 0.5548], ["Al", 0.7089, 0.3461, 0.3051], ["O", 0.0699, 0.9095, 0.537], ["Be", 0.9518, 0.6592, 0.1407], ["Be", 0.3447, 0.4373, 0.7069], ["O", 0.7617, 0.1892, 0.0311], ["O", 0.9607, 0.5124, 0.7469], ["Al", 0.3063, 0.1297, 0.107], ["O", 0.5206, 0.2451, 0.9633], ["O", 0.7522, 0.583, 0.8652], ["Al", 0.8391, 0.319, 0.0613], ["Al", 0.23, 0.6393, 0.149], ["O", 0.769, 0.4125, 0.1583], ["Al", 0.119, 0.52, 0.7681], ["Al", 0.9075, 0.4078, 0.6361], ["Al", 0.7242, 0.5589, 0.1902], ["O", 0.7539, 0.4916, 0.3704], ["O", 0.6545, 0.0802, 0.3389], ["O", 0.4103, 0.5659, 0.7215], ["O", 0.2044, 0.4472, 0.6691], ["Al", 0.906, 0.5483, 0.3686], ["O", 0.9898, 0.2822, 0.6956], ["O", 0.3211, 0.9352, 0.6003], ["Al", 0.1481, 0.0367, 0.92], ["O", 0.5841, 0.522, 0.5533], ["O", 0.9171, 0.6948, 0.4472], ["O", 0.5849, 0.3189, 0.4194], ["O", 0.9518, 0.7892, 0.6618], ["O", 0.915, 0.047, 0.4666], ["Al", 0.525, 0.1893, 0.3377], ["O", 0.284, 0.1006, 0.9519], ["O", 0.1719, 0.6875, 0.5131], ["O", 0.3815, 0.3813, 0.5771], ["Al", 0.0218, 0.178, 0.1998], ["O", 0.2385, 0.6002, 0.3051], ["O", 0.9151, 0.8131, 0.1039], ["Al", 0.0676, 0.4431, 0.0525], ["O", 0.539, 0.7778, 0.6526], ["Be", 0.4244, 0.5263, 0.8521], ["O", 0.5459, 0.8501, 0.25], ["O", 0.7535, 0.1757, 0.8046], ["Al", 0.4934, 0.6369, 0.6153], ["O", 0.0293, 0.1496, 0.8857], ["O", 0.0484, 0.2016, 0.3542], ["O", 0.9057, 0.0721, 0.1713], ["O", 0.8576, 0.6279, 0.2339]]}, "structure_after_r2scan": {"lattice_angstrom": [[11.221, -0.091, -0.216], [-0.091, 11.238, -0.014], [-0.216, -0.014, 11.532]], "sites_fractional": [["Be", 0.3971, 0.7483, 0.9385], ["O", 0.717, 0.1163, 0.5599], ["Al", 0.0435, 0.7565, 0.5409], ["Al", 0.642, 0.155, 0.9195], ["O", 0.3175, 0.2761, 0.043], ["O", 0.1339, 0.6787, 0.7656], ["Al", 0.0057, 0.3401, 0.4003], ["O", 0.8478, 0.9915, 0.9446], ["O", 0.1637, 0.9418, 0.7812], ["O", 0.0557, 0.9377, 0.2973], ["Al", 0.8579, 0.8379, 0.9609], ["Be", 0.8024, 0.06, 0.0672], ["Al", 0.3689, 0.2357, 0.8841], ["O", 0.2318, 0.0366, 0.3951], ["O", 0.0923, 0.9456, 0.0155], ["O", 0.6933, 0.9727, 0.107], ["Al", 0.1877, 0.9947, 0.6378], ["Al", 0.6105, 0.9025, 0.9873], ["O", 0.4766, 0.8336, 0.0234], ["O", 0.3125, 0.9557, 0.1611], ["Be", 0.1508, 0.4839, 0.3592], ["Al", 0.8772, 0.5216, 0.889], ["Al", 0.4897, 0.2844, 0.1122], ["O", 0.7989, 0.8841, 0.305], ["Be", 0.2401, 0.3936, 0.5549], ["Al", 0.5061, 0.7902, 0.3942], ["Al", 0.2275, 0.7979, 0.8168], ["O", 0.7714, 0.8891, 0.5476], ["O", 0.3797, 0.8126, 0.808], ["O", 0.5269, 0.9261, 0.4649], ["Al", 0.707, 0.2294, 0.6664], ["Al", 0.4125, 0.8389, 0.1589], ["O", 0.3484, 0.1664, 0.7429], ["O", 0.5759, 0.5652, 0.2567], ["Al", 0.4486, 0.151, 0.6336], ["O", 0.0216, 0.4682, 0.3013], ["O", 0.1626, 0.3822, 0.4452], ["O", 0.767, 0.3636, 0.6357], ["O", 0.8808, 0.3629, 0.9158], ["Al", 0.9179, 0.9442, 0.5933], ["O", 0.2069, 0.4811, 0.1093], ["O", 0.9486, 0.4556, 0.4991], ["O", 0.3746, 0.6834, 0.1655], ["O", 0.5384, 0.0216, 0.6723], ["O", 0.6074, 0.272, 0.2169], ["Be", 0.6842, 0.6564, 0.9478], ["Al", 0.7895, 0.7908, 0.4283], ["Al", 0.664, 0.9531, 0.252], ["O", 0.1653, 0.1197, 0.1693], ["O", 0.2381, 0.7597, 0.9631], ["Al", 0.8805, 0.0898, 0.8372], ["Al", 0.0752, 0.0596, 0.4328], ["Al", 0.6378, 0.9724, 0.568], ["O", 0.4347, 0.6668, 0.473], ["Al", 0.0107, 0.3043, 0.8498], ["Al", 0.1963, 0.9862, 0.2526], ["Al", 0.2856, 0.6971, 0.4287], ["O", 0.584, 0.0163, 0.8962], ["O", 0.7093, 0.7937, 0.9379], ["Be", 0.3154, 0.4058, 0.0762], ["O", 0.977, 0.7639, 0.8973], ["Be", 0.0161, 0.1619, 0.6554], ["O", 0.9332, 0.0541, 0.7008], ["O", 0.9937, 0.305, 0.1069], ["O", 0.341, 0.8344, 0.3681], ["Al", 0.4956, 0.5868, 0.1076], ["Al", 0.79, 0.132, 0.4262], ["O", 0.5568, 0.2657, 0.6575], ["O", 0.4399, 0.6139, 0.9529], ["O", 0.4411, 0.1334, 0.4709], ["Al", 0.0962, 0.7937, 0.0185], ["Al", 0.3712, 0.9828, 0.4533], ["O", 0.4439, 0.4374, 0.1122], ["Al", 0.4551, 0.8901, 0.7019], ["Al", 0.6187, 0.5654, 0.4048], ["O", 0.648, 0.6173, 0.0696], ["O", 0.8352, 0.2716, 0.3723], ["O", 0.4226, 0.1656, 0.2076], ["O", 0.1093, 0.4193, 0.8996], ["O", 0.3737, 0.3929, 0.8389], ["O", 0.1218, 0.1268, 0.5843], ["O", 0.6522, 0.7192, 0.4188], ["Be", 0.0035, 0.7362, 0.7711], ["O", 0.1014, 0.7003, 0.1441], ["Al", 0.9235, 0.9174, 0.2156], ["O", 0.957, 0.5554, 0.0282], ["Al", 0.5301, 0.3752, 0.5499], ["Al", 0.7126, 0.3501, 0.306], ["O", 0.075, 0.9166, 0.5393], ["Be", 0.9546, 0.6653, 0.1361], ["Be", 0.3495, 0.4368, 0.7049], ["O", 0.7591, 0.1872, 0.0278], ["O", 0.959, 0.5201, 0.7522], ["Al", 0.3045, 0.1223, 0.1027], ["O", 0.5204, 0.2383, 0.9636], ["O", 0.7421, 0.577, 0.8657], ["Al", 0.836, 0.3202, 0.0591], ["Al", 0.231, 0.6209, 0.1786], ["O", 0.7719, 0.4114, 0.1606], ["Al", 0.1219, 0.5208, 0.7716], ["Al", 0.907, 0.4175, 0.6371], ["Al", 0.7265, 0.5605, 0.1916], ["O", 0.7548, 0.4984, 0.365], ["O", 0.6599, 0.0829, 0.3384], ["O", 0.4251, 0.5625, 0.7222], ["O", 0.2048, 0.4478, 0.6741], ["Al", 0.9088, 0.5566, 0.3702], ["O", 0.9899, 0.2901, 0.6975], ["O", 0.3294, 0.9441, 0.6019], ["Al", 0.1462, 0.0368, 0.9112], ["O", 0.5868, 0.5233, 0.5482], ["O", 0.9209, 0.7032, 0.4465], ["O", 0.5853, 0.3233, 0.4167], ["O", 0.9544, 0.7936, 0.6614], ["O", 0.9174, 0.0507, 0.4675], ["Al", 0.5262, 0.1898, 0.3365], ["O", 0.2869, 0.0941, 0.9484], ["O", 0.176, 0.6924, 0.5259], ["O", 0.3766, 0.381, 0.5747], ["Al", 0.0251, 0.1741, 0.1932], ["O", 0.2332, 0.5882, 0.3271], ["O", 0.9166, 0.8084, 0.1025], ["Al", 0.0647, 0.442, 0.0517], ["O", 0.5512, 0.7831, 0.6527], ["Be", 0.4271, 0.5235, 0.8529], ["O", 0.5411, 0.8535, 0.2529], ["O", 0.7487, 0.171, 0.8035], ["Al", 0.5039, 0.6388, 0.618], ["O", 0.029, 0.1525, 0.8843], ["O", 0.0452, 0.1968, 0.3449], ["O", 0.9061, 0.0676, 0.1659], ["O", 0.8649, 0.6318, 0.2325]]}, "run_times": ["r²SCAN and HSE06 on the channel's crystal in our DFT code (8 atoms): 8 s on 16 vCPUs (Intel Xeon).", "melt and quench of the insulator on the channel with PET-MAD, 10 runs (300 atoms): 827 to 1,998 s each on 16 vCPUs (AMD EPYC, Intel Xeon).", "r²SCAN relaxation of the stack in our DFT code, 10 runs (396 atoms): 160 to 632 s each on 16 vCPUs (Intel Xeon).", "melt, quench and vibrations of the glass with PET-MAD, on its energy's gradient, 6 runs (132 atoms): 3,872 to 4,116 s each on 4 vCPUs (Intel Xeon).", "r²SCAN relaxation of the glass in our DFT code, 6 runs (132 atoms): 118 to 235 s each on 16 vCPUs (AMD EPYC).", "levels of the glass in our DFT code, once with HSE06 and twice with dielectric-dependent PBE0, 6 runs (132 atoms): 149 to 251 s each on 16 vCPUs (AMD EPYC, Intel Xeon)."]}